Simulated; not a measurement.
{"formula": "C16H36Ag2N8O8", "space_group": "P-1", "property": "band gap", "method": {"name": "HSE06, without phonons or spin–orbit coupling, but for the values that name the coupling", "program": "dft"}, "notes": ["Coordinates of k are in the reciprocal axes of the conventional cell."], "structure": {"cell": {"a": 6.529, "b": 9.091, "c": 9.974, "alpha": 74.03, "beta": 79.48, "gamma": 86.37}, "sites": [["Ag", "2i", 0.133, 0.0617, 0.3706], ["C", "2i", 0.0436, 0.7186, 0.445], ["C", "2i", 0.0645, 0.5546, 0.436], ["C", "2i", 0.1184, 0.9295, 0.8692], ["C", "2i", 0.1544, 0.6945, 0.8005], ["C", "2i", 0.273, 0.7108, 1.0091], ["C", "2i", 0.3637, 0.9089, 0.6637], ["C", "2i", 0.4817, 0.9238, 0.8737], ["C", "2i", 0.4814, 0.3113, 0.1953], ["O", "2i", 0.1355, 0.2324, 0.5137], ["O", "2i", 0.206, 0.7986, 0.4108], ["O", "2i", 0.2317, 0.3297, 0.9061], ["O", "2i", 0.4157, 0.3336, 0.6416], ["N", "2i", 0.1543, 0.863, 0.7457], ["N", "2i", 0.2773, 0.8781, 0.958], ["N", "2i", 0.3142, 0.6392, 0.8896], ["N", "2i", 0.472, 0.1427, 0.2494], ["H", "2i", 0.0019, 0.6595, 0.8639], ["H", "2i", 0.0344, 0.1063, 0.0688], ["H", "2i", 0.0091, 0.5521, 0.3392], ["H", "2i", 0.1215, 0.0542, 0.8287], ["H", "2i", 0.1189, 0.6762, 0.0697], ["H", "2i", 0.1852, 0.6445, 0.7106], ["H", "2i", 0.2283, 0.5202, 0.4249], ["H", "2i", 0.2675, 0.4316, 0.9097], ["H", "2i", 0.2997, 0.3243, 0.8108], ["H", "2i", 0.3281, 0.3019, 0.585], ["H", "2i", 0.3652, 0.0333, 0.6254], ["H", "2i", 0.3936, 0.6723, 0.0742], ["H", "2i", 0.3923, 0.8583, 0.5745], ["H", "2i", 0.3626, 0.3499, 0.1287], ["H", "2i", 0.399, 0.1168, 0.0606], ["H", "2i", 0.446, 0.7131, 0.3779], ["H", "2i", 0.4507, 0.3609, 0.2854], ["H", "2i", 0.4872, 0.0484, 0.8334]], "relaxed_in": "r²SCAN+rVV10", "starting_structure": "a measured one from the Crystallography Open Database"}, "values": {"band_gap_eV": 5.0, "gap_type": "indirect, but nearly direct", "valence_top_at": "zone-boundary point k = (0, 0.5, 0.5)", "conduction_bottom_at": "Γ", "least_direct_gap_eV": 5.02, "least_direct_gap_at": "Γ", "band_gap_with_spin_orbit_eV": 4.98}, "ground_state": {"method": "r²SCAN+rVV10", "program": "dft", "energy_above_hull_meV_per_atom": 182, "band_gap_eV": 3.77, "magnetic_order": "none"}, "notes_on_the_results": {"notes": ["The gap with spin–orbit coupling is HSE06's, less the 0.02 eV that the coupling takes from the gap in r²SCAN on this structure.", "The remaining notes are on the crystal's structure and ground state.", "Its volume ends 8% smaller than in the measured structure from which it began. The calculation leaves out thermal and zero-point expansion."], "on_the_method": {"known_error": "In our tests on crystals other than halides to which it gave 4 to 6 eV, HSE06 missed 14 measured band gaps by 0.4 eV on average, nearly always too narrow, and 28 edges of absorption by as much, either way."}}, "run_times": {"this_property": ["HSE06 single point with band energies (70 atoms, 12 k-points, bands at 7 k-points): 63 s on 16 vCPUs (AMD EPYC).", "r²SCAN single point, 2 runs (70 atoms): 13 s (24 k-points) and 25 s (80 k-points) on 16 vCPUs (AMD EPYC).", "r²SCAN single point with band energies, 2 runs (70 atoms, 24 k-points): 18 s (bands at 30 k-points) and 28 s (bands at 84 k-points) on 16 vCPUs (AMD EPYC).", "r²SCAN+SOC single point with band energies (70 atoms, 24 k-points, with a search for the band edges over many further k-points): 39 s on 16 vCPUs (AMD EPYC).", "Together these used 50 vCPU-minutes.", "Of these, the runs added for a study of the band edges with spin–orbit coupling (methods run: r²SCAN, r²SCAN+SOC) used 33 vCPU-minutes.", "A calculation may also rest on runs that weren't added for it."]}}